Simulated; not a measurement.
{"formula": "Sr2BiZrO6", "space_group": "P2_1/c", "property": "plasma frequency and Fermi velocity", "method": {"name": "r²SCAN", "program": "The DFT code and BoltzTraP2 26.3.1", "known_error": "In our tests on 28 metals, its plasma frequencies missed the measured ones by 13% in the median and were mostly too high, most of all in the magnets Fe and FeSn, at 1.7 and 2.6 times the measured."}, "notes": ["BoltzTraP2 interpolated the bands from 200 irreducible k-points. The sums over the Fermi surface are at 300 K, without spin–orbit coupling. The plasma frequency is Drude's, unscreened. All electrons are taken to have one mean free path λ, which isn't calculated. Correlations that make electrons heavier are left out."], "caution": "The crystal's structure or ground state is in some doubt; see the notes after the results.", "structure": {"cell": {"a": 5.871, "b": 5.99, "c": 10.209, "beta": 125.04}, "sites": [["Sr", "4e", 0.2603, 0.0437, 0.7497], ["Bi", "2a", 0, 0, 0], ["Zr", "2d", 0.5, 0, 0.5], ["O", "4e", 0.167, 0.0315, 0.2585], ["O", "4e", 0.2605, 0.6988, 0.0468], ["O", "4e", 0.3536, 0.2146, 0.05]], "relaxed_in": "r²SCAN", "starting_structure": "a calculated one from the Alexandria database"}, "values": {"plasma_frequency_eV": 2.31, "rms_fermi_velocity_1e5_m_per_s": 3.27, "resistivity_times_mean_free_path_1e-16_ohm_m2": 31.6, "lowest_plasma_frequency_eV": 2.29, "highest_plasma_frequency_eV": 2.33, "resistivity_times_mean_free_path_along_best_axis_1e-16_ohm_m2": 30.7, "resistivity_times_mean_free_path_along_worst_axis_1e-16_ohm_m2": 33.0}, "ground_state": {"method": "r²SCAN", "program": "dft", "energy_above_hull_meV_per_atom": 55, "magnetic_order": "none"}, "notes_on_the_results": {"notes": ["The plasma frequency is 2.33 eV at 8° from the normal to the bc plane, 2.31 along b and 2.29 at 8° from c, with a root mean square of 2.31. On their own k-mesh, these sums have 0.28 states per eV and atom at the Fermi level.", "The resistivity times λ is 30.7 × 10⁻¹⁶ Ω m² along b, 31.2 at 8° from a and 33.0 at 8° from the normal to the ab plane, with a harmonic mean of 31.6.", "The remaining notes are on the crystal's structure and ground state.", "By the formula's charges, its Bi has a partly filled s shell, so in the real crystal those ions may split into two valences and open a gap. In our tests BaBiO₃, SrBiO₃ and BiO₂ were metals with one Bi site, but had gaps in lower forms with two."]}, "run_times": {"this_property": ["r²SCAN single point with band energies, 3 runs (20 atoms, 150 k-points): from 18 s (bands at 78 k-points) to 42 s (bands at 320 k-points) on 16 vCPUs (AMD EPYC), summing to 82 s.", "BoltzTraP2, band interpolation and Boltzmann transport, 2 runs (20 atoms, 2 bands): 3 s (78 irreducible k-points) and 3 s (200 irreducible k-points) on 4 vCPUs (AMD EPYC).", "Together these used 22 vCPU-minutes."]}}